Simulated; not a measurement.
{"formula": "CaTiPt2Ga2", "space_group": "P-3m1", "property": "electric field gradients and quadrupole couplings", "method": {"name": "r²SCAN", "program": "dft", "known_error": "These runs use's own PAW data, which differ from the ground state's."}, "notes": ["The gradients are for atoms at rest. Vzz is the tensor's principal value of largest size. A coupling is the size of eQVzz/h, for the isotope's tabulated quadrupole moment Q (Stone, IAEA, INDC(NDS)-0833, 2021).", "Spin–orbit coupling is left out, which can move the gradients at and beside Pt. In our tests it moved some heavy elements' by next to nothing, and Bi's in Bi₂Se₃ by over half.", "We haven't compared a gradient at Pt with measurement, so the known error doesn't cover it."], "caution": "Some of these results are doubtful; see the notes after them.", "structure": {"cell": {"a": 4.335, "c": 6.819}, "sites": [["Ca", "1a", 0, 0, 0], ["Ti", "1b", 0, 0, 0.5], ["Pt", "2d", "1/3", "2/3", 0.3095], ["Ga", "2d", "1/3", "2/3", 0.7027]], "relaxed_in": "r²SCAN", "starting_structure": "a calculated one from the Alexandria database"}, "values": {"sites": {"Ca": {"Vzz_1e21_V_per_m2": -2.25, "asymmetry": 0.0, "isotope": "43Ca", "quadrupole_coupling_size_MHz": 2.22, "highest_NQR_line_MHz": 0.477}, "Ti": {"Vzz_1e21_V_per_m2": 1.67, "asymmetry": 0.0, "isotope": "49Ti", "quadrupole_coupling_size_MHz": 9.98, "highest_NQR_line_MHz": 2.14}, "Pt": {"Vzz_1e21_V_per_m2": 31.3, "asymmetry": 0.0, "Vzz_axis": "along c (towards a neighbouring Ga)"}, "Ga": {"Vzz_1e21_V_per_m2": 13.0, "asymmetry": 0.0, "isotope": "69Ga", "quadrupole_coupling_size_MHz": 53.9, "highest_NQR_line_MHz": 26.9}}}, "ground_state": {"method": "r²SCAN", "program": "dft", "energy_above_hull_meV_per_atom": 17, "magnetic_order": "none"}, "notes_on_the_results": {"notes": ["By Löwdin's projections in the DFT code, Pt's d orbitals hold 8.99 electrons, and dxy + dx²−y² − (dxz + dyz)/2 − dz² is −0.11, with z along the axis of Vzz. These counts move charge from anions to cations, so they compare only between sites with like neighbours, and to about 0.03 electron. A positive imbalance makes Vzz more positive, but uneven p orbitals, which aren't counted, often outweigh it.", "The gradient at Pt is what is left of large parts that cancel.", "At Ca, Ti and Ga, a coarser mesh of k-points may change the gradient by up to a quarter, or by 0.04 × 10²¹ V/m² where it is small."]}, "run_times": {"this_property": ["r²SCAN single point with electric field gradients (6 atoms, 4,356 k-points): 50 s on 4 vCPUs (Intel Xeon).", "r²SCAN single point with electric field gradients on a coarser k-mesh as a check (6 atoms, 2,250 k-points): 30 s on 4 vCPUs (Intel Xeon).", "r²SCAN single point (6 atoms, 972 k-points): 19 s on 4 vCPUs (AMD EPYC).", "Together these used 6.6 vCPU-minutes."]}}